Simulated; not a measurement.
{"formula": "Ca2Ni3PdP4", "space_group": "P-4m2", "property": "band gap", "method": {"name": "HSE06, without phonons or spin–orbit coupling", "program": "dft", "known_error": "In our tests HSE06 closed several narrow gaps, of up to 0.3 eV, and an optical one of 0.75 eV. A zero can also be false where the real crystal has a lower symmetry."}, "structure": {"cell": {"a": 4.01, "c": 9.306}, "sites": [["Ca", "2g", 0, 0.5, 0.2582], ["Ni", "1a", 0, 0, 0], ["Ni", "2g", 0, 0.5, 0.6137], ["Pd", "1b", 0.5, 0.5, 0], ["P", "1c", 0.5, 0.5, 0.5], ["P", "1d", 0, 0, 0.5], ["P", "2g", 0, 0.5, 0.8565]], "relaxed_in": "r²SCAN", "starting_structure": "a calculated one from the Alexandria database"}, "values": {"band_gap_eV": 0.0}, "ground_state": {"method": "r²SCAN", "program": "dft", "energy_above_hull_meV_per_atom": 56, "band_gap_eV": 0.0, "magnetic_order": "none"}, "run_times": {"this_property": ["HSE06 single point with band energies (10 atoms, 147 k-points, bands at 6 k-points): 43 s on 16 vCPUs (AMD EPYC)."]}}